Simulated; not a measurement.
{"material": "amorphous B₂Ba₂O₅ on 4H-SiC", "family": "amorphous insulators on GaN and silicon carbide", "design": {"channel": "4H-SiC", "host": "B", "guest": "Ba", "share": 0.5, "nitrogen": 0}, "what": "one periodic stack of amorphous B₂Ba₂O₅ and 4H-SiC(0001), with two interfaces", "formula": "Ba22B22C120H24O67Si120", "method": "Quenched from the melt with the learned potential PET-MAD, and partly relaxed in r²SCAN with the channel's inner planes held. The barriers use this stack's line-up, HSE06 edges for the channel, and dielectric-dependent PBE0 edges for the vibrating glass. The channel is two mirrored halves, whose backs are capped with hydrogen and face each other across a gap.", "check_against_measurements": {"summary": "Barriers for holes were compared with 18 photoemission values from three groups, mostly of simple oxides on GaN. A change of insulator within one group's values was 0.63 eV off, against 1.03 eV for predicting no change, but among the metal oxides alone it was hardly better than predicting no change. Barriers for electrons failed the same check (1.6 eV off, no better than no change), and oxynitrides, the interface's own dipole and the other properties are unchecked.", "properties": {"barrier for holes": {"bar": "missed, with an error in a change of 0.63 eV, where 0.5 was allowed and predicting no change gives 1.03", "least_change_taken_as_resolved": "0.65 eV"}}, "failed": {"barrier for electrons": "an error in a change of 1.63 eV, against a bar of 0.50 and 1.60 for predicting no change"}}, "known_limit": "Against 12 measured cases on GaN and SiC, ten of this method's conduction edges were within about 0.8 eV, as often high as low. MgO's was about 3 eV too low, and that of an oxide of Al and Ti 1.5 eV too high. So a change in the barrier for electrons between insulators was no better than predicting none.", "caveats": ["By our own rule, a cell is partly crystallised if its cations' strongest Bragg peak is over half a perfect crystal's. Glassy ones have 0.15 to 0.4 of it, and some lie between.", "The hybrid's gaps of these glasses can miss those of real films by about 2 eV either way. Silica's is 9.9 eV against a measured 8.9 (Afanas'ev and Stesmans, 2000), and MgO's barriers on GaN are 2.3 eV for holes and 0.1 for electrons, against a measured 1.2 and 2.8 (Supardan and colleagues, 2019)."], "quench_ps": 13.8, "partly_crystallised": false, "strongest_bragg_peak_of_the_cations": 0.215, "barriers_ev": {"electrons": 2.288, "holes": 0.529}, "r2scan_gap_at_one_k_point_ev": 1.584, "largest_force_left_ev_angstrom": 0.874, "structure_from_learned_potential": {"lattice_angstrom": [[9.228, 5.328, 0.0], [-9.228, 5.328, 0.0], [0.0, 0.0, 50.485]], "sites_fractional": [["Si", 0.9938, 0.4941, 0.5441], ["Si", 0.1696, 0.8356, 0.5465], ["Si", 0.9969, 0.9964, 0.5421], ["Si", 0.1649, 0.3301, 0.5426], ["Si", 0.3322, 0.6661, 0.5324], ["Si", 0.3292, 0.1707, 0.5421], ["Si", 0.5026, 0.5028, 0.5449], ["Si", 0.6638, 0.8297, 0.5453], ["Si", 0.501, 0.0003, 0.5449], ["Si", 0.6704, 0.3334, 0.5437], ["Si", 0.8374, 0.6742, 0.5431], ["Si", 0.8321, 0.1696, 0.5424], ["C", 0.1627, 0.6648, 0.532], ["C", 0.3335, 0.0021, 0.5321], ["C", 0.1618, 0.165, 0.5296], ["C", 0.3332, 0.4977, 0.5303], ["C", 0.5004, 0.8339, 0.5303], ["C", 0.502, 0.3354, 0.5317], ["C", 0.6674, 0.6675, 0.531], ["C", 0.8296, 0.999, 0.5314], ["C", 0.6649, 0.166, 0.5301], ["C", 0.8338, 0.5034, 0.531], ["C", 0.0047, 0.8345, 0.5303], ["C", 0.0016, 0.3344, 0.5302], ["Si", 0.1641, 0.6664, 0.4927], ["Si", 0.3332, 0.0007, 0.4939], ["Si", 0.1651, 0.1657, 0.4926], ["Si", 0.3336, 0.4985, 0.4922], ["Si", 0.5019, 0.835, 0.4924], ["Si", 0.5014, 0.3339, 0.4936], ["Si", 0.6672, 0.6668, 0.4936], ["Si", 0.8323, 0.9995, 0.4935], ["Si", 0.6657, 0.1666, 0.4931], ["Si", 0.8329, 0.5004, 0.4934], ["Si", 0.0014, 0.8338, 0.4932], ["Si", 1.0, 0.3332, 0.493], ["C", 0.1667, 0.5, 0.4806], ["C", 0.3333, 0.8333, 0.4806], ["C", 0.1667, 1.0, 0.4806], ["C", 0.3333, 0.3333, 0.4806], ["C", 0.5, 0.6667, 0.4806], ["C", 0.5, 0.1667, 0.4806], ["C", 0.6667, 0.5, 0.4806], ["C", 0.8333, 0.8333, 0.4806], ["C", 0.6667, 1.0, 0.4806], ["C", 0.8333, 0.3333, 0.4806], ["C", 0.0, 0.6667, 0.4806], ["C", 0.0, 0.1667, 0.4806], ["Si", 0.1667, 0.5, 0.4431], ["Si", 0.3333, 0.8333, 0.4431], ["Si", 0.1667, 1.0, 0.4431], ["Si", 0.3333, 0.3333, 0.4431], ["Si", 0.5, 0.6667, 0.4431], ["Si", 0.5, 0.1667, 0.4431], ["Si", 0.6667, 0.5, 0.4431], ["Si", 0.8333, 0.8333, 0.4431], ["Si", 0.6667, 1.0, 0.4431], ["Si", 0.8333, 0.3333, 0.4431], ["Si", 0.0, 0.6667, 0.4431], ["Si", 0.0, 0.1667, 0.4431], ["C", 0.1667, 0.6667, 0.4306], ["C", 0.3333, 0.0, 0.4306], ["C", 0.1667, 0.1667, 0.4306], ["C", 0.3333, 0.5, 0.4306], ["C", 0.5, 0.8333, 0.4306], ["C", 0.5, 0.3333, 0.4306], ["C", 0.6667, 0.6667, 0.4306], ["C", 0.8333, 0.0, 0.4306], ["C", 0.6667, 0.1667, 0.4306], ["C", 0.8333, 0.5, 0.4306], ["C", 0.0, 0.8333, 0.4306], ["C", 0.0, 0.3333, 0.4306], ["Si", 0.1667, 0.6667, 0.3932], ["Si", 0.3333, 0.0, 0.3932], ["Si", 0.1667, 0.1667, 0.3932], ["Si", 0.3333, 0.5, 0.3932], ["Si", 0.5, 0.8333, 0.3932], ["Si", 0.5, 0.3333, 0.3932], ["Si", 0.6667, 0.6667, 0.3932], ["Si", 0.8333, 0.0, 0.3932], ["Si", 0.6667, 0.1667, 0.3932], ["Si", 0.8333, 0.5, 0.3932], ["Si", 0.0, 0.8333, 0.3932], ["Si", 0.0, 0.3333, 0.3932], ["C", 1.0, 0.5, 0.3808], ["C", 0.1667, 0.8333, 0.3808], ["C", 0.0, 0.0, 0.3808], ["C", 0.1667, 0.3333, 0.3808], ["C", 0.3333, 0.6667, 0.3808], ["C", 0.3333, 0.1667, 0.3808], ["C", 0.5, 0.5, 0.3808], ["C", 0.6667, 0.8333, 0.3808], ["C", 0.5, 1.0, 0.3808], ["C", 0.6667, 0.3333, 0.3808], ["C", 0.8333, 0.6667, 0.3808], ["C", 0.8333, 0.1667, 0.3808], ["Si", 1.0, 0.5, 0.3433], ["Si", 0.1667, 0.8333, 0.3433], ["Si", 0.0, 0.0, 0.3433], ["Si", 0.1667, 0.3333, 0.3433], ["Si", 0.3333, 0.6667, 0.3433], ["Si", 0.3333, 0.1667, 0.3433], ["Si", 0.5, 0.5, 0.3433], ["Si", 0.6667, 0.8333, 0.3433], ["Si", 0.5, 1.0, 0.3433], ["Si", 0.6667, 0.3333, 0.3433], ["Si", 0.8333, 0.6667, 0.3433], ["Si", 0.8333, 0.1667, 0.3433], ["C", 0.1667, 0.6667, 0.3308], ["C", 0.3333, 0.0, 0.3308], ["C", 0.1667, 0.1667, 0.3308], ["C", 0.3333, 0.5, 0.3308], ["C", 0.5, 0.8333, 0.3308], ["C", 0.5, 0.3333, 0.3308], ["C", 0.6667, 0.6667, 0.3308], ["C", 0.8333, 0.0, 0.3308], ["C", 0.6667, 0.1667, 0.3308], ["C", 0.8333, 0.5, 0.3308], ["C", 0.0, 0.8333, 0.3308], ["C", 0.0, 0.3333, 0.3308], ["H", 0.1667, 0.6667, 0.3096], ["H", 0.3333, 0.0, 0.3096], ["H", 0.1667, 0.1667, 0.3096], ["H", 0.3333, 0.5, 0.3096], ["H", 0.5, 0.8333, 0.3096], ["H", 0.5, 0.3333, 0.3096], ["H", 0.6667, 0.6667, 0.3096], ["H", 0.8333, 0.0, 0.3096], ["H", 0.6667, 0.1667, 0.3096], ["H", 0.8333, 0.5, 0.3096], ["H", 0.0, 0.8333, 0.3096], ["H", 0.0, 0.3333, 0.3096], ["Si", 0.0024, 0.5006, 0.0003], ["Si", 0.159, 0.8308, 0.0007], ["Si", 0.0012, 0.0041, 0.0014], ["Si", 0.163, 0.323, 0.9996], ["Si", 0.3235, 0.6603, 0.9989], ["Si", 0.3339, 0.1625, 0.0012], ["Si", 0.5002, 0.4968, 0.0007], ["Si", 0.6686, 0.8398, 0.0], ["Si", 0.4925, 0.0015, 0.9996], ["Si", 0.665, 0.3384, 0.0002], ["Si", 0.8395, 0.6731, 0.0005], ["Si", 0.8283, 0.1629, 0.0006], ["C", 0.1646, 0.6668, 0.013], ["C", 0.3276, 0.9949, 0.0133], ["C", 0.169, 0.1654, 0.0135], ["C", 0.3307, 0.4963, 0.011], ["C", 0.4954, 0.8318, 0.0103], ["C", 0.4987, 0.332, 0.0134], ["C", 0.6673, 0.6689, 0.0111], ["C", 0.833, 0.0011, 0.0136], ["C", 0.6631, 0.1683, 0.0117], ["C", 0.8351, 0.5022, 0.0119], ["C", 0.9989, 0.837, 0.0137], ["C", 0.9985, 0.3307, 0.0116], ["Si", 0.1666, 0.667, 0.0501], ["Si", 0.3321, 0.9988, 0.0503], ["Si", 0.1673, 0.1666, 0.0504], ["Si", 0.3326, 0.4991, 0.0494], ["Si", 0.4987, 0.833, 0.0492], ["Si", 0.4997, 0.3329, 0.0504], ["Si", 0.6671, 0.6675, 0.0496], ["Si", 0.8333, 0.0001, 0.0504], ["Si", 0.6658, 0.1671, 0.0497], ["Si", 0.8339, 0.5004, 0.0498], ["Si", 0.9999, 0.8342, 0.0505], ["Si", 0.9998, 0.3328, 0.0497], ["C", 0.1667, 0.5, 0.0622], ["C", 0.3333, 0.8333, 0.0622], ["C", 0.1667, 1.0, 0.0622], ["C", 0.3333, 0.3333, 0.0622], ["C", 0.5, 0.6667, 0.0622], ["C", 0.5, 0.1667, 0.0622], ["C", 0.6667, 0.5, 0.0622], ["C", 0.8333, 0.8333, 0.0622], ["C", 0.6667, 1.0, 0.0622], ["C", 0.8333, 0.3333, 0.0622], ["C", 0.0, 0.6667, 0.0622], ["C", 0.0, 0.1667, 0.0622], ["Si", 0.1667, 0.5, 0.0997], ["Si", 0.3333, 0.8333, 0.0997], ["Si", 0.1667, 1.0, 0.0997], ["Si", 0.3333, 0.3333, 0.0997], ["Si", 0.5, 0.6667, 0.0997], ["Si", 0.5, 0.1667, 0.0997], ["Si", 0.6667, 0.5, 0.0997], ["Si", 0.8333, 0.8333, 0.0997], ["Si", 0.6667, 1.0, 0.0997], ["Si", 0.8333, 0.3333, 0.0997], ["Si", 0.0, 0.6667, 0.0997], ["Si", 0.0, 0.1667, 0.0997], ["C", 0.1667, 0.6667, 0.1122], ["C", 0.3333, 0.0, 0.1122], ["C", 0.1667, 0.1667, 0.1122], ["C", 0.3333, 0.5, 0.1122], ["C", 0.5, 0.8333, 0.1122], ["C", 0.5, 0.3333, 0.1122], ["C", 0.6667, 0.6667, 0.1122], ["C", 0.8333, 0.0, 0.1122], ["C", 0.6667, 0.1667, 0.1122], ["C", 0.8333, 0.5, 0.1122], ["C", 0.0, 0.8333, 0.1122], ["C", 0.0, 0.3333, 0.1122], ["Si", 0.1667, 0.6667, 0.1496], ["Si", 0.3333, 0.0, 0.1496], ["Si", 0.1667, 0.1667, 0.1496], ["Si", 0.3333, 0.5, 0.1496], ["Si", 0.5, 0.8333, 0.1496], ["Si", 0.5, 0.3333, 0.1496], ["Si", 0.6667, 0.6667, 0.1496], ["Si", 0.8333, 0.0, 0.1496], ["Si", 0.6667, 0.1667, 0.1496], ["Si", 0.8333, 0.5, 0.1496], ["Si", 0.0, 0.8333, 0.1496], ["Si", 0.0, 0.3333, 0.1496], ["C", 1.0, 0.5, 0.162], ["C", 0.1667, 0.8333, 0.162], ["C", 0.0, 0.0, 0.162], ["C", 0.1667, 0.3333, 0.162], ["C", 0.3333, 0.6667, 0.162], ["C", 0.3333, 0.1667, 0.162], ["C", 0.5, 0.5, 0.162], ["C", 0.6667, 0.8333, 0.162], ["C", 0.5, 1.0, 0.162], ["C", 0.6667, 0.3333, 0.162], ["C", 0.8333, 0.6667, 0.162], ["C", 0.8333, 0.1667, 0.162], ["Si", 1.0, 0.5, 0.1995], ["Si", 0.1667, 0.8333, 0.1995], ["Si", 0.0, 0.0, 0.1995], ["Si", 0.1667, 0.3333, 0.1995], ["Si", 0.3333, 0.6667, 0.1995], ["Si", 0.3333, 0.1667, 0.1995], ["Si", 0.5, 0.5, 0.1995], ["Si", 0.6667, 0.8333, 0.1995], ["Si", 0.5, 1.0, 0.1995], ["Si", 0.6667, 0.3333, 0.1995], ["Si", 0.8333, 0.6667, 0.1995], ["Si", 0.8333, 0.1667, 0.1995], ["C", 0.1667, 0.6667, 0.212], ["C", 0.3333, 0.0, 0.212], ["C", 0.1667, 0.1667, 0.212], ["C", 0.3333, 0.5, 0.212], ["C", 0.5, 0.8333, 0.212], ["C", 0.5, 0.3333, 0.212], ["C", 0.6667, 0.6667, 0.212], ["C", 0.8333, 0.0, 0.212], ["C", 0.6667, 0.1667, 0.212], ["C", 0.8333, 0.5, 0.212], ["C", 0.0, 0.8333, 0.212], ["C", 0.0, 0.3333, 0.212], ["H", 0.1667, 0.6667, 0.2332], ["H", 0.3333, 0.0, 0.2332], ["H", 0.1667, 0.1667, 0.2332], ["H", 0.3333, 0.5, 0.2332], ["H", 0.5, 0.8333, 0.2332], ["H", 0.5, 0.3333, 0.2332], ["H", 0.6667, 0.6667, 0.2332], ["H", 0.8333, 0.0, 0.2332], ["H", 0.6667, 0.1667, 0.2332], ["H", 0.8333, 0.5, 0.2332], ["H", 0.0, 0.8333, 0.2332], ["H", 0.0, 0.3333, 0.2332], ["Ba", 0.7117, 0.4123, 0.6891], ["B", 0.4997, 0.2503, 0.8785], ["O", 0.0463, 0.6938, 0.7429], ["O", 0.8037, 0.4773, 0.6402], ["Ba", 0.1931, 0.0185, 0.8916], ["Ba", 0.655, 0.5881, 0.6178], ["O", 0.2559, 0.9576, 0.6469], ["O", 0.3449, 0.1511, 0.9689], ["Ba", 0.0604, 0.7168, 0.629], ["Ba", 0.0166, 0.9307, 0.7258], ["O", 0.5164, 0.3594, 0.7301], ["O", 0.3546, 0.7109, 0.6784], ["Ba", 0.7271, 0.0137, 0.6146], ["O", 0.8251, 0.3061, 0.613], ["B", 0.0582, 0.5839, 0.7308], ["O", 0.2789, 0.2396, 0.7827], ["O", 0.8085, 0.8992, 0.7645], ["B", 0.0029, 0.7604, 0.9536], ["B", 0.0899, 0.1492, 0.9536], ["O", 0.6884, 0.6414, 0.6688], ["O", 0.4676, 0.7959, 0.6357], ["O", 0.4249, 0.1516, 0.7615], ["O", 0.4646, 0.6795, 0.899], ["B", 0.8344, 0.3299, 0.5851], ["O", 0.297, 0.7671, 0.8841], ["O", 0.9627, 0.025, 0.8583], ["Ba", 0.8589, 0.4431, 0.919], ["O", 0.1317, 0.8191, 0.9683], ["O", 0.545, 0.1448, 0.7218], ["O", 0.5704, 0.8683, 0.7573], ["O", 0.8831, 0.2208, 0.815], ["B", 0.2562, 0.2682, 0.5891], ["O", 0.5942, 0.6596, 0.7633], ["B", 0.8114, 0.7189, 0.684], ["O", 0.707, 0.9852, 0.6954], ["O", 0.2253, 0.5936, 0.6393], ["Ba", 0.3338, 0.4116, 0.922], ["O", 0.6488, 0.3155, 0.8836], ["O", 0.1745, 0.8244, 0.5781], ["O", 0.4878, 0.5059, 0.5763], ["B", 0.6097, 0.4489, 0.9547], ["O", 0.8714, 0.1103, 0.6591], ["B", 0.3791, 0.312, 0.718], ["O", 0.8103, 0.1394, 0.9684], ["Ba", 0.7505, 0.7704, 0.9222], ["O", 0.475, 0.0167, 0.9676], ["Ba", 0.5514, 0.0208, 0.8987], ["Ba", 0.7729, 0.5532, 0.7579], ["B", 0.7541, 0.3373, 0.6328], ["O", 0.8237, 0.3629, 0.7864], ["O", 0.1095, 0.1455, 0.928], ["O", 0.7807, 0.1051, 0.8675], ["Ba", 0.779, 0.1363, 0.7408], ["O", 0.1421, 0.5151, 0.9279], ["O", 0.022, 0.509, 0.9678], ["B", 0.9117, 0.8466, 0.5884], ["O", 0.8367, 0.2003, 0.5741], ["O", 0.5053, 0.9858, 0.5762], ["B", 0.8448, 0.0729, 0.6852], ["O", 0.8523, 0.7085, 0.5757], ["O", 0.645, 0.4945, 0.9303], ["O", 0.3769, 0.0569, 0.9283], ["O", 0.9692, 0.4667, 0.5762], ["O", 0.3283, 0.3987, 0.7112], ["B", 0.3953, 0.0721, 0.9539], ["B", 0.369, 0.7096, 0.8912], ["O", 0.6372, 0.225, 0.6453], ["Ba", 0.5509, 0.7024, 0.7074], ["O", 0.0095, 0.0224, 0.9689], ["O", 0.441, 0.1196, 0.8641], ["O", 0.9914, 0.7569, 0.9274], ["Ba", 0.0882, 0.0636, 0.6499], ["O", 0.6869, 0.8733, 0.9678], ["B", 0.2904, 0.1288, 0.7724], ["O", 0.8679, 0.6936, 0.9682], ["B", 0.9096, 0.3027, 0.792], ["O", 0.9844, 0.977, 0.5747], ["B", 0.8742, 0.0692, 0.8623], ["O", 0.2686, 0.2686, 0.6151], ["O", 0.7005, 0.3348, 0.5759], ["B", 0.153, 0.5522, 0.9529], ["O", 0.1507, 0.2865, 0.9675], ["Ba", 0.4687, 0.9956, 0.676], ["O", 0.9413, 0.4709, 0.7175], ["O", 0.3175, 0.1616, 0.7179], ["B", 0.4624, 0.1949, 0.734], ["B", 0.7458, 0.0102, 0.9541], ["O", 0.7409, 0.0065, 0.9281], ["O", 0.5158, 0.4859, 0.9683], ["B", 0.3504, 0.7002, 0.6512], ["Ba", 0.3437, 0.6505, 0.5938], ["O", 0.6507, 0.8197, 0.5769], ["O", 0.2865, 0.6289, 0.9669], ["O", 0.4061, 0.2919, 0.8878], ["O", 0.178, 0.9891, 0.7722], ["Ba", 0.2939, 0.4619, 0.7626], ["O", 0.1915, 0.5894, 0.7317], ["O", 0.9627, 0.1324, 0.7029], ["O", 0.0107, 0.3028, 0.7746], ["O", 0.6611, 0.3656, 0.9677], ["Ba", 0.0068, 0.0765, 0.7992], ["Ba", 0.3232, 0.865, 0.7532], ["Ba", 0.6784, 0.2427, 0.8319], ["O", 0.7898, 0.6827, 0.7113], ["O", 0.8984, 0.8483, 0.6147], ["O", 0.1831, 0.3283, 0.5752], ["Ba", 0.1233, 0.4272, 0.6865], ["B", 0.6579, 0.8086, 0.7627], ["O", 0.9451, 0.8193, 0.6754], ["Ba", 0.4126, 0.0978, 0.6095], ["O", 0.3095, 0.1911, 0.5739]]}, "structure_after_r2scan": {"lattice_angstrom": [[9.228, 5.328, 0.0], [-9.228, 5.328, 0.0], [0.0, 0.0, 50.485]], "sites_fractional": [["Si", 0.9949, 0.4942, 0.5437], ["Si", 0.1706, 0.8349, 0.5458], ["Si", 0.9978, 0.9962, 0.5418], ["Si", 0.1651, 0.3288, 0.5427], ["Si", 0.3325, 0.6649, 0.5333], ["Si", 0.3298, 0.17, 0.5419], ["Si", 0.5039, 0.5028, 0.545], ["Si", 0.6662, 0.8306, 0.545], ["Si", 0.5017, 1.0, 0.5445], ["Si", 0.6714, 0.3331, 0.5436], ["Si", 0.8382, 0.6739, 0.5431], ["Si", 0.8333, 0.1693, 0.5421], ["C", 0.1636, 0.6641, 0.5313], ["C", 0.3345, 0.0023, 0.5318], ["C", 0.1624, 0.1642, 0.5293], ["C", 0.3335, 0.497, 0.5303], ["C", 0.5008, 0.8329, 0.5302], ["C", 0.5028, 0.3349, 0.5317], ["C", 0.6686, 0.6674, 0.5309], ["C", 0.8312, 0.9997, 0.5311], ["C", 0.6659, 0.1656, 0.53], ["C", 0.8344, 0.5037, 0.531], ["C", 0.0049, 0.8341, 0.5301], ["C", 0.0025, 0.334, 0.53], ["Si", 0.1643, 0.666, 0.4927], ["Si", 0.3334, 0.0008, 0.4939], ["Si", 0.1649, 0.1654, 0.4926], ["Si", 0.3335, 0.4984, 0.4923], ["Si", 0.5017, 0.8346, 0.4925], ["Si", 0.5019, 0.3339, 0.4938], ["Si", 0.6674, 0.6666, 0.4937], ["Si", 0.8326, 0.9996, 0.4935], ["Si", 0.6657, 0.1664, 0.4932], ["Si", 0.833, 0.5005, 0.4935], ["Si", 0.0015, 0.8337, 0.4932], ["Si", 0.0003, 0.3331, 0.493], ["C", 0.1667, 0.5, 0.4806], ["C", 0.3333, 0.8333, 0.4806], ["C", 0.1667, 1.0, 0.4806], ["C", 0.3333, 0.3333, 0.4806], ["C", 0.5, 0.6667, 0.4806], ["C", 0.5, 0.1667, 0.4806], ["C", 0.6667, 0.5, 0.4806], ["C", 0.8333, 0.8333, 0.4806], ["C", 0.6667, 1.0, 0.4806], ["C", 0.8333, 0.3333, 0.4806], ["C", 0.0, 0.6667, 0.4806], ["C", 0.0, 0.1667, 0.4806], ["Si", 0.1667, 0.5, 0.4431], ["Si", 0.3333, 0.8333, 0.4431], ["Si", 0.1667, 1.0, 0.4431], ["Si", 0.3333, 0.3333, 0.4431], ["Si", 0.5, 0.6667, 0.4431], ["Si", 0.5, 0.1667, 0.4431], ["Si", 0.6667, 0.5, 0.4431], ["Si", 0.8333, 0.8333, 0.4431], ["Si", 0.6667, 1.0, 0.4431], ["Si", 0.8333, 0.3333, 0.4431], ["Si", 0.0, 0.6667, 0.4431], ["Si", 0.0, 0.1667, 0.4431], ["C", 0.1667, 0.6667, 0.4306], ["C", 0.3333, 0.0, 0.4306], ["C", 0.1667, 0.1667, 0.4306], ["C", 0.3333, 0.5, 0.4306], ["C", 0.5, 0.8333, 0.4306], ["C", 0.5, 0.3333, 0.4306], ["C", 0.6667, 0.6667, 0.4306], ["C", 0.8333, 0.0, 0.4306], ["C", 0.6667, 0.1667, 0.4306], ["C", 0.8333, 0.5, 0.4306], ["C", 0.0, 0.8333, 0.4306], ["C", 0.0, 0.3333, 0.4306], ["Si", 0.1667, 0.6667, 0.3932], ["Si", 0.3333, 0.0, 0.3932], ["Si", 0.1667, 0.1667, 0.3932], ["Si", 0.3333, 0.5, 0.3932], ["Si", 0.5, 0.8333, 0.3932], ["Si", 0.5, 0.3333, 0.3932], ["Si", 0.6667, 0.6667, 0.3932], ["Si", 0.8333, 0.0, 0.3932], ["Si", 0.6667, 0.1667, 0.3932], ["Si", 0.8333, 0.5, 0.3932], ["Si", 0.0, 0.8333, 0.3932], ["Si", 0.0, 0.3333, 0.3932], ["C", 1.0, 0.5, 0.3808], ["C", 0.1667, 0.8333, 0.3808], ["C", 0.0, 0.0, 0.3808], ["C", 0.1667, 0.3333, 0.3808], ["C", 0.3333, 0.6667, 0.3808], ["C", 0.3333, 0.1667, 0.3808], ["C", 0.5, 0.5, 0.3808], ["C", 0.6667, 0.8333, 0.3808], ["C", 0.5, 1.0, 0.3808], ["C", 0.6667, 0.3333, 0.3808], ["C", 0.8333, 0.6667, 0.3808], ["C", 0.8333, 0.1667, 0.3808], ["Si", 1.0, 0.5, 0.3433], ["Si", 0.1667, 0.8333, 0.3433], ["Si", 0.0, 0.0, 0.3433], ["Si", 0.1667, 0.3333, 0.3433], ["Si", 0.3333, 0.6667, 0.3433], ["Si", 0.3333, 0.1667, 0.3433], ["Si", 0.5, 0.5, 0.3433], ["Si", 0.6667, 0.8333, 0.3433], ["Si", 0.5, 1.0, 0.3433], ["Si", 0.6667, 0.3333, 0.3433], ["Si", 0.8333, 0.6667, 0.3433], ["Si", 0.8333, 0.1667, 0.3433], ["C", 0.1667, 0.6667, 0.3308], ["C", 0.3333, 0.0, 0.3308], ["C", 0.1667, 0.1667, 0.3308], ["C", 0.3333, 0.5, 0.3308], ["C", 0.5, 0.8333, 0.3308], ["C", 0.5, 0.3333, 0.3308], ["C", 0.6667, 0.6667, 0.3308], ["C", 0.8333, 0.0, 0.3308], ["C", 0.6667, 0.1667, 0.3308], ["C", 0.8333, 0.5, 0.3308], ["C", 0.0, 0.8333, 0.3308], ["C", 0.0, 0.3333, 0.3308], ["H", 0.1667, 0.6667, 0.3096], ["H", 0.3333, 0.0, 0.3096], ["H", 0.1667, 0.1667, 0.3096], ["H", 0.3333, 0.5, 0.3096], ["H", 0.5, 0.8333, 0.3096], ["H", 0.5, 0.3333, 0.3096], ["H", 0.6667, 0.6667, 0.3096], ["H", 0.8333, 0.0, 0.3096], ["H", 0.6667, 0.1667, 0.3096], ["H", 0.8333, 0.5, 0.3096], ["H", 0.0, 0.8333, 0.3096], ["H", 0.0, 0.3333, 0.3096], ["Si", 0.0055, 0.501, 0.9994], ["Si", 0.1599, 0.8312, 0.0003], ["Si", 0.0022, 0.0046, 0.0012], ["Si", 0.1646, 0.3238, 0.9992], ["Si", 0.3268, 0.6625, 0.999], ["Si", 0.3353, 0.1632, 0.0012], ["Si", 0.502, 0.4974, 0.0002], ["Si", 0.6701, 0.8403, 0.9998], ["Si", 0.4941, 0.0018, 0.9995], ["Si", 0.6665, 0.3381, 0.0002], ["Si", 0.8398, 0.6728, 0.0004], ["Si", 0.8294, 0.1632, 0.0005], ["C", 0.1661, 0.6674, 0.0127], ["C", 0.3286, 0.9951, 0.0132], ["C", 0.1702, 0.166, 0.0134], ["C", 0.3325, 0.4971, 0.0107], ["C", 0.4974, 0.8329, 0.0104], ["C", 0.5, 0.3327, 0.0134], ["C", 0.6682, 0.6693, 0.0111], ["C", 0.8343, 0.0015, 0.0136], ["C", 0.6646, 0.1686, 0.0117], ["C", 0.8375, 0.5023, 0.0116], ["C", 0.9996, 0.8372, 0.0135], ["C", 0.9998, 0.3312, 0.0113], ["Si", 0.1666, 0.667, 0.0499], ["Si", 0.3319, 0.9985, 0.0501], ["Si", 0.1675, 0.1665, 0.0503], ["Si", 0.3328, 0.4989, 0.0492], ["Si", 0.4989, 0.833, 0.0491], ["Si", 0.4998, 0.3329, 0.0502], ["Si", 0.6672, 0.6675, 0.0494], ["Si", 0.8335, 0.0001, 0.0503], ["Si", 0.666, 0.1672, 0.0496], ["Si", 0.8345, 0.5004, 0.0495], ["Si", 0.0001, 0.8343, 0.0503], ["Si", 0.9999, 0.3328, 0.0494], ["C", 0.1667, 0.5, 0.0622], ["C", 0.3333, 0.8333, 0.0622], ["C", 0.1667, 1.0, 0.0622], ["C", 0.3333, 0.3333, 0.0622], ["C", 0.5, 0.6667, 0.0622], ["C", 0.5, 0.1667, 0.0622], ["C", 0.6667, 0.5, 0.0622], ["C", 0.8333, 0.8333, 0.0622], ["C", 0.6667, 1.0, 0.0622], ["C", 0.8333, 0.3333, 0.0622], ["C", 0.0, 0.6667, 0.0622], ["C", 0.0, 0.1667, 0.0622], ["Si", 0.1667, 0.5, 0.0997], ["Si", 0.3333, 0.8333, 0.0997], ["Si", 0.1667, 1.0, 0.0997], ["Si", 0.3333, 0.3333, 0.0997], ["Si", 0.5, 0.6667, 0.0997], ["Si", 0.5, 0.1667, 0.0997], ["Si", 0.6667, 0.5, 0.0997], ["Si", 0.8333, 0.8333, 0.0997], ["Si", 0.6667, 1.0, 0.0997], ["Si", 0.8333, 0.3333, 0.0997], ["Si", 0.0, 0.6667, 0.0997], ["Si", 0.0, 0.1667, 0.0997], ["C", 0.1667, 0.6667, 0.1122], ["C", 0.3333, 0.0, 0.1122], ["C", 0.1667, 0.1667, 0.1122], ["C", 0.3333, 0.5, 0.1122], ["C", 0.5, 0.8333, 0.1122], ["C", 0.5, 0.3333, 0.1122], ["C", 0.6667, 0.6667, 0.1122], ["C", 0.8333, 0.0, 0.1122], ["C", 0.6667, 0.1667, 0.1122], ["C", 0.8333, 0.5, 0.1122], ["C", 0.0, 0.8333, 0.1122], ["C", 0.0, 0.3333, 0.1122], ["Si", 0.1667, 0.6667, 0.1496], ["Si", 0.3333, 0.0, 0.1496], ["Si", 0.1667, 0.1667, 0.1496], ["Si", 0.3333, 0.5, 0.1496], ["Si", 0.5, 0.8333, 0.1496], ["Si", 0.5, 0.3333, 0.1496], ["Si", 0.6667, 0.6667, 0.1496], ["Si", 0.8333, 0.0, 0.1496], ["Si", 0.6667, 0.1667, 0.1496], ["Si", 0.8333, 0.5, 0.1496], ["Si", 0.0, 0.8333, 0.1496], ["Si", 0.0, 0.3333, 0.1496], ["C", 1.0, 0.5, 0.162], ["C", 0.1667, 0.8333, 0.162], ["C", 0.0, 0.0, 0.162], ["C", 0.1667, 0.3333, 0.162], ["C", 0.3333, 0.6667, 0.162], ["C", 0.3333, 0.1667, 0.162], ["C", 0.5, 0.5, 0.162], ["C", 0.6667, 0.8333, 0.162], ["C", 0.5, 1.0, 0.162], ["C", 0.6667, 0.3333, 0.162], ["C", 0.8333, 0.6667, 0.162], ["C", 0.8333, 0.1667, 0.162], ["Si", 1.0, 0.5, 0.1995], ["Si", 0.1667, 0.8333, 0.1995], ["Si", 0.0, 0.0, 0.1995], ["Si", 0.1667, 0.3333, 0.1995], ["Si", 0.3333, 0.6667, 0.1995], ["Si", 0.3333, 0.1667, 0.1995], ["Si", 0.5, 0.5, 0.1995], ["Si", 0.6667, 0.8333, 0.1995], ["Si", 0.5, 1.0, 0.1995], ["Si", 0.6667, 0.3333, 0.1995], ["Si", 0.8333, 0.6667, 0.1995], ["Si", 0.8333, 0.1667, 0.1995], ["C", 0.1667, 0.6667, 0.212], ["C", 0.3333, 0.0, 0.212], ["C", 0.1667, 0.1667, 0.212], ["C", 0.3333, 0.5, 0.212], ["C", 0.5, 0.8333, 0.212], ["C", 0.5, 0.3333, 0.212], ["C", 0.6667, 0.6667, 0.212], ["C", 0.8333, 0.0, 0.212], ["C", 0.6667, 0.1667, 0.212], ["C", 0.8333, 0.5, 0.212], ["C", 0.0, 0.8333, 0.212], ["C", 0.0, 0.3333, 0.212], ["H", 0.1667, 0.6667, 0.2332], ["H", 0.3333, 0.0, 0.2332], ["H", 0.1667, 0.1667, 0.2332], ["H", 0.3333, 0.5, 0.2332], ["H", 0.5, 0.8333, 0.2332], ["H", 0.5, 0.3333, 0.2332], ["H", 0.6667, 0.6667, 0.2332], ["H", 0.8333, 0.0, 0.2332], ["H", 0.6667, 0.1667, 0.2332], ["H", 0.8333, 0.5, 0.2332], ["H", 0.0, 0.8333, 0.2332], ["H", 0.0, 0.3333, 0.2332], ["Ba", 0.7132, 0.4049, 0.6883], ["B", 0.5066, 0.2378, 0.8781], ["O", 0.0373, 0.6723, 0.745], ["O", 0.7943, 0.4733, 0.6385], ["Ba", 0.1963, 0.9991, 0.8932], ["Ba", 0.6544, 0.6034, 0.6191], ["O", 0.269, 0.9462, 0.6441], ["O", 0.3477, 0.1527, 0.969], ["Ba", 0.0624, 0.703, 0.626], ["Ba", 0.0083, 0.9238, 0.7281], ["O", 0.5167, 0.3488, 0.7283], ["O", 0.3661, 0.6959, 0.6776], ["Ba", 0.7556, 0.0234, 0.6153], ["O", 0.8326, 0.3083, 0.6126], ["B", 0.0489, 0.5648, 0.7318], ["O", 0.284, 0.2328, 0.7807], ["O", 0.8044, 0.9032, 0.7661], ["B", 0.0008, 0.7604, 0.9535], ["B", 0.0944, 0.15, 0.9534], ["O", 0.6987, 0.6406, 0.6698], ["O", 0.4921, 0.776, 0.6359], ["O", 0.4252, 0.1397, 0.7592], ["O", 0.4387, 0.6789, 0.9069], ["B", 0.8386, 0.331, 0.5848], ["O", 0.2728, 0.7694, 0.8941], ["O", 0.9595, 0.9906, 0.8595], ["Ba", 0.8582, 0.4387, 0.9184], ["O", 0.1306, 0.8185, 0.9679], ["O", 0.5404, 0.1324, 0.7189], ["O", 0.5597, 0.8512, 0.7572], ["O", 0.9092, 0.2275, 0.8185], ["B", 0.25, 0.2591, 0.5892], ["O", 0.6025, 0.6545, 0.7645], ["B", 0.8199, 0.713, 0.6857], ["O", 0.7195, 0.9786, 0.6956], ["O", 0.2379, 0.5962, 0.6374], ["Ba", 0.3439, 0.4003, 0.9201], ["O", 0.6574, 0.3008, 0.8827], ["O", 0.1756, 0.8196, 0.5773], ["O", 0.4904, 0.5079, 0.5764], ["B", 0.6113, 0.4451, 0.9546], ["O", 0.8906, 0.1148, 0.6604], ["B", 0.3778, 0.3042, 0.7174], ["O", 0.8124, 0.1402, 0.9683], ["Ba", 0.7403, 0.7619, 0.9222], ["O", 0.4773, 0.0168, 0.9675], ["Ba", 0.5508, 0.001, 0.8999], ["Ba", 0.7657, 0.5305, 0.7584], ["B", 0.7561, 0.335, 0.6319], ["O", 0.8144, 0.3289, 0.787], ["O", 0.1171, 0.1448, 0.928], ["O", 0.7456, 0.0297, 0.8632], ["Ba", 0.777, 0.1315, 0.7416], ["O", 0.1628, 0.5412, 0.9265], ["O", 0.0306, 0.5099, 0.9667], ["B", 0.9173, 0.8475, 0.5883], ["O", 0.8397, 0.2003, 0.5738], ["O", 0.5048, 0.9831, 0.5759], ["B", 0.8584, 0.0723, 0.6864], ["O", 0.8554, 0.7092, 0.5758], ["O", 0.6432, 0.4845, 0.9296], ["O", 0.3976, 0.0774, 0.9282], ["O", 0.9706, 0.4677, 0.5758], ["O", 0.3292, 0.394, 0.7113], ["B", 0.4052, 0.0802, 0.954], ["B", 0.3278, 0.6962, 0.9033], ["O", 0.6454, 0.2174, 0.6448], ["Ba", 0.5572, 0.6936, 0.7085], ["O", 0.0113, 0.0237, 0.9687], ["O", 0.4438, 0.1016, 0.8655], ["O", 0.9887, 0.758, 0.9273], ["Ba", 0.1052, 0.0552, 0.6533], ["O", 0.6899, 0.8737, 0.9675], ["B", 0.2938, 0.12, 0.771], ["O", 0.8659, 0.6922, 0.9679], ["B", 0.916, 0.288, 0.7936], ["O", 0.9861, 0.977, 0.5743], ["B", 0.8559, 0.0157, 0.8611], ["O", 0.2586, 0.2519, 0.6151], ["O", 0.702, 0.3326, 0.5756], ["B", 0.1659, 0.5645, 0.9523], ["O", 0.1544, 0.2882, 0.967], ["Ba", 0.483, 0.9824, 0.6744], ["O", 0.9309, 0.4522, 0.7185], ["O", 0.3141, 0.1538, 0.7165], ["B", 0.4599, 0.1834, 0.7317], ["B", 0.7547, 0.0114, 0.954], ["O", 0.7574, 0.0098, 0.928], ["O", 0.5208, 0.4875, 0.9677], ["B", 0.365, 0.688, 0.6505], ["Ba", 0.366, 0.6789, 0.5927], ["O", 0.6568, 0.8239, 0.5766], ["O", 0.2954, 0.6387, 0.9668], ["O", 0.4198, 0.2917, 0.8851], ["O", 0.1808, 0.9803, 0.7717], ["Ba", 0.2919, 0.458, 0.7633], ["O", 0.1839, 0.5736, 0.7311], ["O", 0.9726, 0.1307, 0.7047], ["O", 0.0125, 0.2869, 0.7753], ["O", 0.6632, 0.3632, 0.9676], ["Ba", 0.017, 0.0701, 0.8003], ["Ba", 0.3183, 0.8518, 0.7508], ["Ba", 0.6795, 0.2112, 0.8322], ["O", 0.7939, 0.6734, 0.7127], ["O", 0.9075, 0.8508, 0.6147], ["O", 0.1813, 0.3231, 0.5751], ["Ba", 0.1252, 0.4192, 0.6863], ["B", 0.6556, 0.8022, 0.764], ["O", 0.9552, 0.8127, 0.6776], ["Ba", 0.4232, 0.1071, 0.609], ["O", 0.3087, 0.1874, 0.5736]]}, "definitions": "The barrier for holes is the channel's valence edge less the insulator's, and that for electrons is the insulator's conduction edge less the channel's. By our own rule, the glass's valence edge passes over one filled level for every 20 anions, which in oxides usually puts it 0.2 to 0.7 eV under the highest, and with nitrogen can put it further. Its conduction edge passes over up to as many empty levels that are spread over fewer than ten atoms.", "run_times": ["r²SCAN and HSE06 on the channel's crystal (8 atoms): 8 s on 16 vCPUs (Intel Xeon).", "melt, quench and vibrations of the glass with PET-MAD, 6 runs (108 atoms): 2,261 to 2,433 s each on 4 vCPUs (AMD EPYC).", "r²SCAN relaxation of the glass in the DFT code, 6 runs (108 atoms): 517 to 604 s each on 16 vCPUs (AMD EPYC).", "levels of the glass in the DFT code, once with HSE06 and twice with dielectric-dependent PBE0, 6 runs (108 atoms): 249 to 600 s each on 16 vCPUs (AMD EPYC, Intel Xeon).", "melt and quench of the insulator on the channel with PET-MAD, 10 runs (279 atoms): 724 to 1,791 s each on 16 vCPUs (AMD EPYC, Intel Xeon).", "r²SCAN relaxation of the stack in the DFT code, 10 runs (375 atoms): 254 to 774 s each on 16 vCPUs (AMD EPYC, Intel Xeon)."]}